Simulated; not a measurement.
{"material": "amorphous SiO₂/largely crystalline HfO₂ with an oxide layer of 75% In and 25% Ta", "family": "dipole layers between amorphous silica and largely crystalline hafnia", "design": {"dopant": "Ta", "codopant": "In", "share": 75}, "added_cations_1e14_per_cm2": {"In": 5.44, "Ta": 1.81}, "method": "Learned potentials made this structure. NEP89 quenched the two films, and PET-MAD relaxed them, and then, with every mass set to 25 u, melted the middle of the stack at 5000 K, held it at 3200 K for 4.5 ps, cooled it to 1400 K in 9 ps and then to 100 K, and relaxed it. r²SCAN at 500 eV (PAW, Γ point, dipole correction) then relaxed it for up to 12 steps, towards 0.12 eV/Å. Atoms tagged 0 stayed where the potentials put them, and those tagged 2 moved as one body. The undoped stacks' and crystalline oxides' values were calculated beforehand in the DFT code, with the same PAW files. A threshold shift is the vacuum step of a blank, which is the same stack with a layer of HfO₂, less this stack's.", "check_against_measurements": "This method missed its check: for six elements, differences between mean shifts were 0.32 V off, where 0.25 was allowed and predicting no change gives 0.44. That supports a large change's direction, and not its size. The other quantities are unchecked. No measured shift was compared for In.", "limits": "There is no silicon channel, gate metal or fixed charge, and the layer was put at the interface by hand. The potentials have no explicit long-range electrostatics. PET-MAD's energies favour large dipoles more than r²SCAN's do, so it probably exaggerates differences between layers. The slab's free faces can set its gap. The melt's height is fixed by an assumed volume for each oxide, which the added thickness mostly repeats.", "note": "This is one small glass. Its step scatters from glass to glass by 0.6 to 1.2 V, depending on the layer, so only the mean of many is a prediction. A state's shares are as the DFT code divides it among the atoms, and another division would give other shares.", "zero_of_the_shifts": "The blank only adds HfO₂ to HfO₂, which should shift nothing, yet its vacuum step lies 0.26 ± 0.05 V from that of the stack with no layer, for an unknown cause. So the zero of these shifts is unsure by about that much, and those from the blank were mostly more negative than the measured ones. This layer's mean shift is negative from the blank and positive from the stack with no layer, so the calculation doesn't show which way it moves a threshold.", "threshold_shift_of_all_cells_V": {"mean": -0.159, "standard_error": 0.066, "cells": 127, "mean_from_the_stack_with_no_layer": 0.106}, "r2SCAN": {"vacuum_step_hafnia_less_silica_eV": -1.286, "slab_gap_eV": 3.292, "highest_filled_state_shares": {"O": 0.95, "Si": 0.0, "Hf": 0.05, "In": 0.0, "Ta": 0.0}, "lowest_empty_state_shares": {"O": 0.55, "Si": 0.02, "Hf": 0.04, "In": 0.38, "Ta": 0.01}, "threshold_shift_V": -0.609, "largest_force_left_eV_per_angstrom": 0.081, "dopants": {"In": {"effective_coordination_number": 4.83, "oxygen_bond_angstrom": 2.124, "share_of_its_oxygens_on_Si": 0.38, "share_of_its_oxygens_on_Hf": 0.5}, "Ta": {"effective_coordination_number": 5.22, "oxygen_bond_angstrom": 1.958, "share_of_its_oxygens_on_Si": 0.1, "share_of_its_oxygens_on_Hf": 0.5}}, "Si_O_Si_bridges": 42, "oxygens_on_one_Si": 12, "O_O_bonds": 0}, "structure_from_the_learned_potentials": {"cell_angstrom": [10.5, 10.5, 29.0], "elements": "O O O O Si Si O Si Si Si Si O O Si O O O O Si O O O Si O O O Si Si O Si Si Si Si O O O O Si O O O Si O Si O O O O Si O O O O O O Si Si O Si O O O O O Si O O O O Si O O Hf O O O O O O O O O O O O O O Hf O Hf O Hf O O Hf O O O O O Hf Hf O Hf O O O O O Hf O Hf Hf Hf O Hf O Hf O Hf O O O O O O Hf Hf Hf O Hf O O O Hf Hf Hf O O O O Hf Hf O In O In Ta O O O Ta In O O O In O O O O O O In In O", "tags": "1110011010111111010010010010010001010111011110111000001101001110101001011121111211222112221122121211212122222221122212121212111222121121211211121111111111111111111111", "positions_angstrom": [[1.134, 2.889, 9.858], [9.6, 1.083, 14.139], [10.273, 2.04, 16.593], [1.158, 9.436, 7.188], [10.282, 9.322, 7.995], [7.772, 6.591, 11.763], [4.615, 0.948, 13.274], [3.871, 9.848, 6.503], [0.284, 0.762, 17.445], [7.702, 5.45, 6.454], [3.672, 0.28, 9.411], [4.05, 6.611, 10.806], [1.63, 5.309, 10.997], [9.744, 9.021, 11.116], [5.576, 9.114, 12.863], [9.88, 0.71, 18.85], [6.388, 6.367, 6.255], [0.492, 1.411, 11.952], [8.786, 3.986, 8.847], [4.925, 8.612, 6.333], [10.153, 4.779, 9.223], [4.45, 1.598, 8.824], [5.206, 7.167, 7.016], [8.516, 2.403, 12.303], [5.641, 7.363, 8.581], [8.546, 9.056, 5.415], [2.926, 5.915, 11.752], [4.771, 2.083, 7.311], [7.656, 3.997, 5.72], [1.17, 4.481, 9.679], [1.164, 9.407, 5.577], [3.706, 4.853, 7.911], [9.131, 0.048, 5.818], [4.87, 4.912, 9.067], [3.899, 6.18, 6.975], [7.957, 3.541, 10.124], [9.299, 10.493, 7.447], [7.709, 3.654, 11.711], [7.906, 10.248, 17.133], [3.461, 4.925, 12.919], [9.624, 7.906, 7.534], [9.489, 1.138, 12.512], [2.255, 6.995, 12.798], [6.552, 8.409, 13.93], [4.536, 10.271, 10.718], [0.422, 7.996, 5.169], [2.188, 0.569, 10.004], [6.669, 6.231, 10.656], [5.321, 6.303, 9.792], [3.931, 3.467, 7.079], [6.352, 2.299, 7.179], [4.395, 0.877, 6.268], [0.125, 0.099, 5.111], [2.744, 9.601, 5.318], [8.94, 10.302, 11.744], [1.708, 1.822, 10.936], [9.46, 7.758, 5.898], [0.523, 8.8, 12.06], [7.792, 2.586, 6.525], [8.871, 6.288, 5.678], [8.435, 5.119, 12.239], [6.193, 3.705, 12.104], [8.834, 7.665, 11.178], [8.246, 1.367, 5.536], [4.421, 10.132, 12.351], [8.867, 2.793, 7.736], [0.138, 10.006, 16.479], [2.251, 5.004, 8.61], [7.91, 5.144, 8.06], [1.751, 8.542, 13.046], [3.472, 9.816, 8.091], [10.272, 9.323, 9.614], [4.584, 4.707, 19.735], [3.066, 6.054, 20.321], [1.515, 9.468, 23.886], [1.328, 8.446, 14.577], [5.92, 6.087, 20.096], [4.165, 9.881, 16.169], [0.727, 6.479, 18.956], [6.758, 5.97, 23.889], [2.852, 9.756, 20.215], [3.017, 4.503, 18.315], [1.83, 7.718, 22.069], [9.573, 9.473, 23.836], [9.569, 5.977, 23.844], [5.812, 10.494, 19.298], [7.538, 2.236, 17.568], [5.61, 0.72, 23.458], [4.36, 4.227, 21.876], [8.202, 5.973, 22.367], [0.455, 4.179, 13.83], [9.531, 7.716, 19.6], [4.36, 0.72, 21.871], [7.086, 4.222, 22.073], [8.073, 1.344, 15.734], [7.085, 0.721, 22.073], [8.625, 5.998, 20.241], [4.316, 5.98, 23.834], [4.271, 7.98, 18.837], [2.269, 8.005, 17.444], [5.614, 4.222, 23.461], [7.678, 0.751, 18.924], [7.084, 7.722, 22.076], [9.221, 4.063, 19.789], [1.833, 0.72, 22.069], [9.612, 0.722, 21.883], [9.572, 2.471, 23.838], [6.759, 9.472, 23.889], [1.83, 4.224, 22.063], [2.948, 9.469, 22.353], [4.317, 9.473, 23.826], [0.65, 8.093, 16.402], [4.166, 1.229, 19.202], [0.367, 0.72, 23.464], [9.611, 4.224, 21.884], [5.61, 7.721, 23.462], [4.479, 3.246, 14.976], [0.368, 4.221, 23.465], [1.762, 0.774, 18.159], [0.365, 7.719, 23.467], [0.535, 3.566, 19.348], [1.514, 5.966, 23.887], [0.571, 8.979, 19.864], [1.515, 2.474, 23.88], [6.232, 1.162, 15.246], [5.166, 2.79, 19.687], [7.732, 8.229, 16.46], [2.95, 5.972, 22.356], [8.2, 9.472, 22.365], [4.317, 2.472, 23.825], [1.126, 0.519, 20.056], [6.759, 2.471, 23.885], [9.42, 7.896, 17.566], [2.631, 2.021, 20.264], [8.202, 2.471, 22.364], [2.344, 7.784, 19.507], [2.949, 2.473, 22.351], [8.029, 9.128, 20.084], [8.195, 2.417, 20.217], [9.612, 7.718, 21.883], [3.684, 5.905, 15.88], [0.923, 4.762, 17.821], [6.005, 8.027, 19.826], [4.359, 7.72, 21.873], [4.315, 7.861, 16.717], [4.147, 2.028, 17.22], [2.043, 5.439, 14.531], [4.29, 1.054, 15.464], [2.963, 9.516, 12.695], [7.824, 9.179, 14.591], [7.121, 7.117, 13.119], [3.936, 4.084, 16.606], [9.235, 5.07, 14.56], [2.895, 2.467, 11.728], [8.033, 6.222, 15.764], [5.86, 7.884, 15.317], [0.812, 2.334, 14.786], [6.615, 7.744, 17.983], [0.495, 6.06, 15.914], [9.284, 4.666, 17.865], [8.16, 3.393, 15.213], [1.966, 3.85, 16.153], [2.511, 1.289, 14.884], [4.466, 3.042, 12.842], [7.446, 4.393, 16.901], [5.509, 4.644, 17.606]]}, "structure_after_r2SCAN": {"cell_angstrom": [10.5, 10.5, 29.0], "elements": "O O O O Si Si O Si Si Si Si O O Si O O O O Si O O O Si O O O Si Si O Si Si Si Si O O O O Si O O O Si O Si O O O O Si O O O O O O Si Si O Si O O O O O Si O O O O Si O O Hf O O O O O O O O O O O O O O Hf O Hf O Hf O O Hf O O O O O Hf Hf O Hf O O O O O Hf O Hf Hf Hf O Hf O Hf O Hf O O O O O O Hf Hf Hf O Hf O O O Hf Hf Hf O O O O Hf Hf O In O In Ta O O O Ta In O O O In O O O O O O In In O", "tags": "1110011010111111010010010010010001010111011110111000001101001110101001011121111211222112221122121211212122222221122212121212111222121121211211121111111111111111111111", "positions_angstrom": [[1.164, 2.884, 9.901], [9.766, 1.044, 14.13], [10.527, 2.023, 16.552], [1.158, 9.436, 7.188], [10.282, 9.322, 7.995], [7.894, 6.521, 11.69], [4.8, 0.874, 13.201], [3.871, 9.848, 6.503], [0.548, 0.738, 17.385], [7.702, 5.45, 6.454], [3.712, 0.261, 9.404], [4.132, 6.59, 10.791], [1.686, 5.307, 10.998], [9.871, 8.961, 11.101], [5.734, 9.029, 12.769], [10.146, 0.654, 18.782], [6.388, 6.367, 6.255], [0.7, 1.372, 12.022], [8.786, 3.986, 8.847], [4.925, 8.612, 6.333], [10.16, 4.759, 9.249], [4.45, 1.598, 8.824], [5.206, 7.167, 7.016], [8.728, 2.362, 12.229], [5.641, 7.363, 8.581], [8.546, 9.056, 5.415], [3.024, 5.86, 11.726], [4.771, 2.083, 7.311], [7.656, 3.997, 5.72], [1.186, 4.475, 9.697], [1.164, 9.407, 5.577], [3.706, 4.853, 7.911], [9.131, 0.048, 5.818], [4.898, 4.898, 9.044], [3.899, 6.18, 6.975], [7.959, 3.49, 10.099], [9.299, 10.493, 7.447], [7.859, 3.6, 11.7], [8.161, 10.226, 17.047], [3.594, 4.838, 12.84], [9.624, 7.906, 7.534], [9.671, 1.093, 12.508], [2.418, 6.933, 12.813], [6.723, 8.335, 13.839], [4.615, 10.215, 10.662], [0.422, 7.996, 5.169], [2.228, 0.534, 9.994], [6.761, 6.186, 10.599], [5.388, 6.275, 9.771], [3.931, 3.467, 7.079], [6.352, 2.299, 7.179], [4.395, 0.877, 6.268], [0.125, 0.099, 5.111], [2.744, 9.601, 5.318], [9.126, 10.248, 11.772], [1.827, 1.811, 10.921], [9.46, 7.758, 5.898], [0.706, 8.684, 11.944], [7.792, 2.586, 6.525], [8.871, 6.288, 5.678], [8.608, 5.069, 12.137], [6.38, 3.667, 12.2], [8.949, 7.618, 11.135], [8.246, 1.367, 5.536], [4.568, 10.055, 12.294], [8.867, 2.793, 7.736], [0.418, 9.974, 16.434], [2.251, 5.004, 8.61], [7.91, 5.144, 8.06], [1.892, 8.478, 12.993], [3.472, 9.816, 8.091], [10.322, 9.325, 9.598], [4.854, 4.644, 19.642], [3.35, 6.001, 20.231], [1.826, 9.418, 23.792], [1.403, 8.425, 14.499], [6.21, 6.016, 19.982], [4.409, 9.814, 16.087], [1.004, 6.452, 18.851], [7.069, 5.92, 23.795], [3.138, 9.716, 20.127], [3.275, 4.434, 18.24], [2.141, 7.668, 21.976], [9.884, 9.423, 23.743], [9.88, 5.927, 23.75], [6.089, 10.439, 19.208], [7.784, 2.211, 17.511], [5.921, 0.67, 23.364], [4.671, 4.177, 21.782], [8.513, 5.923, 22.273], [0.654, 4.124, 13.776], [9.818, 7.672, 19.51], [4.671, 0.67, 21.777], [7.397, 4.172, 21.979], [8.262, 1.326, 15.679], [7.396, 0.671, 21.979], [8.918, 5.961, 20.155], [4.627, 5.93, 23.74], [4.535, 7.928, 18.79], [2.54, 7.982, 17.369], [5.925, 4.172, 23.367], [7.949, 0.712, 18.859], [7.395, 7.672, 21.982], [9.498, 4.017, 19.706], [2.144, 0.67, 21.975], [9.923, 0.672, 21.789], [9.883, 2.421, 23.744], [7.07, 9.422, 23.795], [2.142, 4.174, 21.97], [3.259, 9.419, 22.259], [4.628, 9.423, 23.732], [0.894, 8.054, 16.369], [4.446, 1.175, 19.123], [0.678, 0.67, 23.37], [9.922, 4.174, 21.79], [5.921, 7.671, 23.368], [4.667, 3.186, 14.896], [0.679, 4.171, 23.371], [2.027, 0.759, 18.097], [0.676, 7.669, 23.374], [0.803, 3.514, 19.273], [1.825, 5.916, 23.793], [0.849, 8.94, 19.79], [1.826, 2.424, 23.786], [6.435, 1.118, 15.169], [5.461, 2.732, 19.589], [7.968, 8.207, 16.359], [3.262, 5.922, 22.262], [8.511, 9.422, 22.271], [4.628, 2.422, 23.731], [1.4, 0.475, 19.987], [7.07, 2.421, 23.791], [9.65, 7.873, 17.484], [2.93, 1.987, 20.186], [8.513, 2.421, 22.27], [2.619, 7.736, 19.439], [3.26, 2.423, 22.257], [8.306, 9.07, 19.987], [8.486, 2.366, 20.135], [9.924, 7.668, 21.789], [3.91, 5.855, 15.816], [1.191, 4.701, 17.738], [6.281, 7.961, 19.745], [4.67, 7.67, 21.779], [4.583, 7.796, 16.676], [4.4, 1.98, 17.139], [2.257, 5.371, 14.492], [4.497, 0.989, 15.394], [3.114, 9.448, 12.671], [8.011, 9.101, 14.471], [7.256, 7.014, 13.059], [4.187, 4.038, 16.527], [9.456, 5.037, 14.479], [3.103, 2.433, 11.584], [8.29, 6.2, 15.696], [6.064, 7.821, 15.236], [1.025, 2.278, 14.727], [6.822, 7.734, 17.858], [0.752, 6.017, 15.872], [9.552, 4.634, 17.789], [8.379, 3.376, 15.15], [2.202, 3.788, 16.08], [2.72, 1.222, 14.807], [4.616, 2.965, 12.788], [7.708, 4.374, 16.85], [5.758, 4.609, 17.515]]}, "run_times": ["melt and quench of 2 cells with the learned potential PET-MAD, 64 runs (166 atoms): 2,047 to 6,101 s each on 4 vCPUs (AMD EPYC, Intel Xeon).", "r²SCAN relaxation, 128 runs (166 atoms): 127 to 1,337 s each on 16 vCPUs (AMD EPYC, Intel Xeon).", "HSE06 single point, 4 runs (166 atoms): 655 to 1,292 s each on 16 vCPUs (AMD EPYC, Intel Xeon)."]}